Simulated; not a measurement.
{"series": "Scattering at AuAl(010), with one point defect in a cell", "what_changes": "the defect", "about": "These values are gathered from the members' own records, and the series may have further members that aren't given here. A pair of members is compared in the methods that have both. The methods disagree on it if two put it in opposite orders, each by more than any stated margin, and it's otherwise too close to tell if one is within that margin. Signs are counted likewise. A percentage is null where the mean size is within the margin. Agreement between methods doesn't show that they're right.", "quantities": [{"quantity": "drift_lost", "methods_and_checks": ["Plane-wave PAW DFT in the DFT code gave the probabilities with which the face reflects each Bloch state at the Fermi level of a half-infinite crystal into each other one. Boltzmann's equation then gave what that costs a current along the face, with the crystal's own band velocities and one mean free path for all states. Nothing is fitted. Structures were relaxed in r²SCAN (with rVV10 under a sheet), in cells about 1 nm wide, but for steps and ordered layers. A learned potential first relaxed any defects and roughness, and annealed or melted any cover that was laid at random, which may have ordered. All methods share those structures. Faces and their endings were chosen by their geometry, and not by their energies. drift_lost is 0 for a face that keeps every electron's velocity along it, and 1 for a diffuse one, and it passes 1 where electrons are turned back. One minus it is the specularity that gives a thick film the same resistivity under Fuchs' boundary condition on this crystal's own Fermi surface. That isn't the one that the free-electron formula would fit, nor the share that keeps its wavevector. The added resistivity times the thickness is for one such face on a film that is much thicker than the mean free path, and doesn't depend on that path. Both are means over the current's directions in the face, unless one is named. A point defect's cross-section is the rise in drift_lost over the flat bare face's, times the area for each defect. The atoms are frozen. Left out are roughness on scales beyond the cell, any conduction by surface states or by a covering layer itself, collisions while an electron lingers at the face, and a thin film's own quantised bands. This method missed its lab check. The main method differed from 14 measured rises in resistivity of thin single-crystal films, of 6 elemental metals, by a factor of 1.8 on average (all too low), with a guessed roughness or cover and the other face diffuse. In the one magnet it was over fourfold too low. It differed from 12 measured effects of covering or roughening a face by a factor of 2.0 on average, and on differences between one metal's covers did hardly better than predicting none. Nearly all of those measurements are from one laboratory. No compound has a firm check. Earlier calculations of scattering at faces missed too. For adsorbates in eight small cells, a cutoff of 570 eV, a thicker slab and a denser self-consistent mesh each moved drift_lost by at most 1.5%, four times the summed k-points by at most 3% (but one bare face's by 7%), and a deeper and finer relaxation by at most 6%. Cells 1.5 times as wide moved it by at most 3% for four rough faces and by +13% for an oxidised one, and raised four lone adsorbates' cross-sections by 0 to 23%. A smearing of 0.2 eV can itself change a face's reflections. Quantum wave packets, in tight-binding models fitted to DFT, were run on wide unrelaxed films 4 to 10 nm thick, with a lifetime of 15 fs. Their rise over the bulk's resistivity was the following multiple of this model's for the same finite film: 1.07 to 1.4 for rough Cu(111) and Cu(100), 1.4 to 1.6 for rough Rh(111), 1.6 to 2.4 for rough Mo(100), 0.8 to 0.9 for flat Cu(111), 1.2 to 1.3 for flat Rh(111), and 1.6 to 1.9 for flat Mo(100). On flat Cu(100) they gave a rise of 2 to 4%, where this model gives under 0.5%."], "members": [{"member": "flat and bare", "r²SCAN": 0.233, "PBEsol": 0.223, "LAK": 0.234, "PBEsol+SOC": 0.223}, {"member": "one adsorbed C in the cell", "note": "It has one in each 160 Å². Even the face's atoms over 4.8 Å from the defect moved by 0.18 Å rms, so its cross-section may include a change of the whole cell's reconstruction, and not be a lone defect's. Its own record has a further doubt.", "r²SCAN": 0.478, "PBEsol": 0.483, "LAK": 0.499, "PBEsol+SOC": 0.488}, {"member": "one adsorbed Cl in the cell", "note": "It has one in each 160 Å². Its own record has a doubt.", "r²SCAN": 0.288, "PBEsol": 0.276, "LAK": 0.3, "PBEsol+SOC": 0.286}, {"member": "one adsorbed F in the cell", "note": "It has one in each 160 Å². Its own record has a doubt.", "r²SCAN": 0.283, "PBEsol": 0.27, "LAK": 0.295, "PBEsol+SOC": 0.282}, {"member": "one adsorbed H in the cell", "note": "It has one in each 160 Å². Its own record has a doubt.", "r²SCAN": 0.319, "PBEsol": 0.313, "LAK": 0.33, "PBEsol+SOC": 0.32}, {"member": "one adsorbed N in the cell", "note": "It has one in each 160 Å². Even the face's atoms over 4.8 Å from the defect moved by 0.22 Å rms, so its cross-section may include a change of the whole cell's reconstruction, and not be a lone defect's. Its own record has a further doubt.", "r²SCAN": 0.483, "PBEsol": 0.488, "LAK": 0.503, "PBEsol+SOC": 0.487}, {"member": "one adsorbed O in the cell", "note": "It has one in each 160 Å². Even the face's atoms over 4.8 Å from the defect moved by 0.15 Å rms, so its cross-section may include a change of the whole cell's reconstruction, and not be a lone defect's. Its own record has a further doubt.", "r²SCAN": 0.414, "PBEsol": 0.419, "LAK": 0.429, "PBEsol+SOC": 0.421}], "agreement": {"margin": 0.02, "all methods": {"on_each_member's_sign": {"agree": 7, "disagree": 0}, "on_each_pair's_order": {"agree": 19, "disagree": 0, "too_close_to_tell": 2}}, "PBEsol against r²SCAN": {"on_each_member's_sign": {"agree": 7, "disagree": 0}, "on_each_pair's_order": {"agree": 19, "disagree": 0, "too_close_to_tell": 2}, "mean_difference": -0.00371, "mean_absolute_difference_as_percent_of_the_mean_size": 2.2, "mean_absolute_difference_in_changes_between_members_as_percent_of_their_mean_size": 8.1}, "LAK against r²SCAN": {"on_each_member's_sign": {"agree": 7, "disagree": 0}, "on_each_pair's_order": {"agree": 19, "disagree": 0, "too_close_to_tell": 2}, "mean_difference": 0.0131, "mean_absolute_difference_as_percent_of_the_mean_size": 3.7, "mean_absolute_difference_in_changes_between_members_as_percent_of_their_mean_size": 6.4}, "PBEsol+SOC against r²SCAN": {"on_each_member's_sign": {"agree": 7, "disagree": 0}, "on_each_pair's_order": {"agree": 19, "disagree": 0, "too_close_to_tell": 2}, "mean_difference": 0.00129, "mean_absolute_difference_as_percent_of_the_mean_size": 1.4, "mean_absolute_difference_in_changes_between_members_as_percent_of_their_mean_size": 6.6}}}]}